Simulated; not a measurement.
{"formula": "MgTi2NiPt2Zn2", "space_group": "P-4m2", "property": "plasma frequency and Fermi velocity", "method": {"name": "r²SCAN", "program": "The DFT code and BoltzTraP2 26.3.1", "known_error": "In our tests on 28 metals, its plasma frequencies missed the measured ones by 13% in the median and were mostly too high, most of all in the magnets Fe and FeSn, at 1.7 and 2.6 times the measured."}, "notes": ["BoltzTraP2 interpolated the bands from 2662 irreducible k-points. The sums over the Fermi surface are at 300 K, without spin–orbit coupling, averaged over magnetic domains. The plasma frequency is Drude's, unscreened. All electrons are taken to have one mean free path λ, which isn't calculated. Correlations that make electrons heavier are left out.", "These are the figures of the magnetic order that is given, and can change much with that order."], "caution": "Some of these results are doubtful; see the notes after them.", "values": {"plasma_frequency_eV": 1.45, "rms_fermi_velocity_1e5_m_per_s": 2.1, "resistivity_times_mean_free_path_1e-16_ohm_m2": 51.8, "lowest_plasma_frequency_eV": 1.3, "highest_plasma_frequency_eV": 1.52, "resistivity_times_mean_free_path_along_best_axis_1e-16_ohm_m2": 47.8, "resistivity_times_mean_free_path_along_worst_axis_1e-16_ohm_m2": 62.3}, "structure": {"cell": {"a": 4.314, "c": 6.241}, "sites": [["Mg", "1a", 0, 0, 0], ["Ti", "2g", 0, 0.5, 0.2684], ["Ni", "1c", 0.5, 0.5, 0.5], ["Pt", "1b", 0.5, 0.5, 0], ["Pt", "1d", 0, 0, 0.5], ["Zn", "2g", 0, 0.5, 0.7431]], "relaxed_in": "r²SCAN", "starting_structure": "a calculated one from the Open Quantum Materials Database"}, "ground_state": {"method": "r²SCAN", "program": "dft", "energy_above_hull_meV_per_atom": 89, "magnetic_order": "antiferromagnetic"}, "notes_on_the_results": {"notes": ["The plasma frequency is 1.52 eV in the ab plane and 1.30 along c, with a root mean square of 1.45. On their own k-mesh, these sums have 0.26 states per eV and atom at the Fermi level.", "The resistivity times λ is 47.8 × 10⁻¹⁶ Ω m² in the ab plane and 62.3 along c, with a harmonic mean of 51.8.", "In this method it has few carriers, whose number rests on a slight overlap of the bands, so these figures are only rough.", "The remaining notes are on the crystal's structure and ground state.", "Only some starts reach its moments, and DFT often gives such a metal moments that the real one lacks, so this one's may not be real."]}, "run_times": {"this_property": ["r²SCAN single point with band energies, 16 runs (16 atoms, 384 k-points, spin-polarised): from 56 s (bands at 65 k-points) to 2.4 min (bands at 444 k-points) on 16 vCPUs, summing to 31 min.", "BoltzTraP2, band interpolation and Boltzmann transport, 5 runs (16 atoms, 16 bands): from 5 s (65 irreducible k-points) to 54 s (2,662 irreducible k-points) on 4 vCPUs (AMD EPYC), summing to 81 s.", "Together these used 8.3 vCPU-hours."]}}